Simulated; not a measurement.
{"formula": "CsAuCl3", "space_group": "I4/mmm", "property": "relaxed structure and ground state", "method": {"name": "r²SCANh", "program": "dft", "in_general": "The crystal is relaxed with density functional theory in a plane-wave PAW code, using r²SCANh, a hybrid of r²SCAN with a tenth of exact exchange, with spin. DFT starts from a learned potential's guess (PET-MAD or PET-OMat) where that lies near the starting structure, and from the starting structure too where the guess goes far. A few collinear magnetic orders are tried wherever a moment survives, and the relaxation keeps the starting symmetry unless such an order lowers it. All this is at 0 K, for perfectly ordered crystals, without zero-point energy, spin–orbit coupling, a Hubbard U or long-range dispersion forces. Here r²SCAN relaxes each crystal first and searches its magnetic orders. r²SCANh then relaxes it again on a coarser k-mesh, and its energy is corrected to the usual mesh by the change that r²SCAN shows between the two. That leaves an error of about 2 meV per atom in an insulator, and up to 20 in a metal. Where both functionals give a crystal no moments and a gap of over 0.15 eV, and r²SCAN shows that the coarser mesh displaces its structure, that is corrected in the same way."}, "structure": {"cell": {"a": 7.492, "c": 10.967}, "sites": [["Cs", "4d", 0, 0.5, 0.25], ["Au", "2a", 0, 0, 0], ["Au", "2b", 0, 0, 0.5], ["Cl", "4e", 0, 0, 0.2097], ["Cl", "8h", 0.2809, 0.2809, 0]], "relaxed_in": "r²SCANh", "starting_structure": "a measured one from the Crystallography Open Database", "before_relaxation": {"space_group": "I4/mmm", "cell": {"a": 7.49, "c": 10.87}, "sites": [["Cs", "4d", 0, 0.5, 0.25], ["Au", "2a", 0, 0, 0], ["Au", "2b", 0, 0, 0.5], ["Cl", "4e", 0, 0, 0.212], ["Cl", "8h", 0.272, 0.272, 0]]}}, "values": {"volume_Å3_per_atom": 30.78, "density_g_per_cm3": 4.71, "formation_energy_eV_per_atom": -1.268, "band_gap_eV": 1.4, "least_direct_gap_eV": 1.43, "magnetic_order": "none"}, "measured": ["Measured at an unlisted temperature: a = 7.490 Å and c = 10.870 Å (Elliott and Pauling, Journal of the American Chemical Society, 1938; COD 1010201). Cells that old were often given in kX units, and so may be 0.2% too short. The relaxed volume is 0.9% larger. In the measured cell, the relaxed fractional coordinates put every atom within 0.10 Å of its measured place."], "notes_on_the_results": {"notes": ["Relaxed CsAuCl₃: space group I4/mmm, 10 atoms in the primitive cell, 30.78 Å³ per atom, 4.71 g/cm³", "Neighbours: Cs has 12 Cl (4 at 3.77 and 8 at 3.83 Å) [CsCl₁₂ cuboctahedron]. Au1 has 6 Cl (2 at 2.30 and 4 at 2.98 Å, the nearest two 180° apart). Au2 has 6 Cl (4 at 2.32 and 2 at 3.18 Å) [AuCl₄ square]. Cl1 has 2 Au at 2.30 and 3.18 Å (180° apart) and 4 Cs at 3.77 Å. Cl2 has 2 Au at 2.32 and 2.98 Å (180° apart) and 4 Cs at 3.83 Å.", "Formation energy: −1.268 eV per atom, from bcc Cs (space group Im-3m), fcc Au (space group Fm-3m) and Cl₂ molecules.", "Magnetism: no moments.", "r²SCAN had relaxed the crystal to 30.56 Å³ per atom.", "Band gap (r²SCANh): 1.40 eV, indirect, from a point near k = (0.4, 0, 0) to a point near k = (0.5, 0, 0). At their nearest, the two edges' k-points lie 0.08 Å⁻¹ apart. The least direct gap is 1.43 eV, at a point near k = (0.45, 0, 0). On this structure r²SCAN's gap is 0.96 eV, and its least direct gap is 0.98 eV. Here k is in the reciprocal axes of the conventional cell."]}, "run_times": {"this_calculation": ["r²SCAN single point, 4 runs (10 atoms): from 7 s (3×3×3 k-mesh) to 17 s (128 k-points) on 4 vCPUs (Intel Xeon), summing to 44 s.", "r²SCAN relaxation (10 atoms, 3×3×3 k-mesh, 5 steps): 15 s on 4 vCPUs (Intel Xeon).", "r²SCANh relaxation (10 atoms, 3×3×3 k-mesh, 4 steps): 24 s on 16 vCPUs (AMD EPYC).", "r²SCAN single point with band energies, 3 runs (10 atoms, 75 k-points): from 10 s (bands at 19 k-points) to 32 s (bands at 60 k-points) on 4 vCPUs, summing to 56 s.", "r²SCANh single point (10 atoms, 75 k-points): 23 s on 16 vCPUs (Intel Xeon).", "r²SCANh single point with band energies (10 atoms, 75 k-points, bands at 2 k-points): 53 s on 16 vCPUs (Intel Xeon).", "Together these used 34 vCPU-minutes."]}}